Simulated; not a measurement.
{"material": "amorphous SiO₂/largely crystalline HfO₂ with an oxide layer of 50% Ba and 50% V", "family": "dipole layers between amorphous silica and largely crystalline hafnia", "design": {"dopant": "Ba", "codopant": "V", "share": 50}, "added_cations_1e14_per_cm2": {"Ba": 3.63, "V": 3.63}, "method": "Learned potentials made this structure. NEP89 quenched the two films, and PET-MAD relaxed them, and then, with every mass set to 25 u, melted the middle of the stack at 5000 K, held it at 3200 K for 4.5 ps, cooled it to 1400 K in 9 ps and then to 100 K, and relaxed it. r²SCAN at 500 eV (PAW, Γ point, dipole correction) then relaxed it for up to 12 steps, towards 0.12 eV/Å. Atoms tagged 0 stayed where the potentials put them, and those tagged 2 moved as one body. The undoped stacks' and crystalline oxides' values were calculated beforehand in the DFT code, with the same PAW files. A threshold shift is the vacuum step of a blank, which is the same stack with a layer of HfO₂, less this stack's.", "check_against_measurements": "This method missed its check: for six elements, differences between mean shifts were 0.32 V off, where 0.25 was allowed and predicting no change gives 0.44. That supports a large change's direction, and not its size. The other quantities are unchecked. No measured shift was compared for Ba. No measured shift was compared for V.", "limits": "There is no silicon channel, gate metal or fixed charge, and the layer was put at the interface by hand. The potentials have no explicit long-range electrostatics. PET-MAD's energies favour large dipoles more than r²SCAN's do, so it probably exaggerates differences between layers. The slab's free faces can set its gap. The melt's height is fixed by an assumed volume for each oxide, which the added thickness mostly repeats.", "note": "This is one small glass. Its step scatters from glass to glass by 0.6 to 1.2 V, depending on the layer, so only the mean of many is a prediction. A state's shares are as the DFT code divides it among the atoms, and another division would give other shares.", "zero_of_the_shifts": "The blank only adds HfO₂ to HfO₂, which should shift nothing, yet its vacuum step lies 0.26 ± 0.05 V from that of the stack with no layer, for an unknown cause. So the zero of these shifts is unsure by about that much, and those from the blank were mostly more negative than the measured ones.", "threshold_shift_of_all_cells_V": {"mean": -0.621, "standard_error": 0.083, "cells": 127, "mean_from_the_stack_with_no_layer": -0.362}, "r2SCAN": {"vacuum_step_hafnia_less_silica_eV": 0.263, "slab_gap_eV": 2.683, "highest_filled_state_shares": {"O": 0.95, "Si": 0.0, "Hf": 0.04, "V": 0.0, "Ba": 0.0}, "lowest_empty_state_shares": {"O": 0.24, "Si": 0.0, "Hf": 0.04, "V": 0.73, "Ba": 0.0}, "threshold_shift_V": -1.229, "largest_force_left_eV_per_angstrom": 0.748, "dopants": {"Ba": {"effective_coordination_number": 5.48, "oxygen_bond_angstrom": 2.705, "share_of_its_oxygens_on_Si": 0.67, "share_of_its_oxygens_on_Hf": 0.2}, "V": {"effective_coordination_number": 3.66, "oxygen_bond_angstrom": 1.725, "share_of_its_oxygens_on_Si": 0.18, "share_of_its_oxygens_on_Hf": 0.59}}, "Si_O_Si_bridges": 43, "oxygens_on_one_Si": 10, "O_O_bonds": 0}, "HSE06_on_that_structure": {"vacuum_step_hafnia_less_silica_eV": 0.221, "slab_gap_eV": 3.988}, "structure_from_the_learned_potentials": {"cell_angstrom": [10.5, 10.5, 30.0], "elements": "O Si Si Si O O O Si O O O O O O O Si O O Si Si O O Si O O Si O O Si O Si O Si O Si O O O Si O O O O O Si Si O O O Si O O O O Si O O Si O O O O O Si O Si O Si Si Si O O O O Hf O O O Hf Hf O Hf O Hf Hf O O Hf O O O O Hf O O O O Hf Hf O O O Hf O O Hf O O O O Hf O Hf Hf O O Hf Hf Hf O O O O O O O O O Hf O O Hf Hf Hf Hf O O O O Hf O O O O V O V O O O V O V O O O O Ba O Ba O O Ba O Ba O", "tags": "0001010110010101001110110111000101111000000100001001010101111010110001011212121111122222121211121222222211212221121212112122121111212212112221111111111111111111111111", "positions_angstrom": [[7.743, 0.365, 5.688], [9.655, 6.299, 8.307], [7.18, 1.645, 6.563], [8.088, 0.701, 11.285], [1.966, 5.513, 5.89], [2.798, 3.923, 9.842], [10.245, 7.582, 7.522], [1.743, 9.153, 10.356], [0.797, 10.333, 10.847], [6.762, 8.245, 5.494], [7.498, 1.3, 8.141], [6.981, 1.751, 11.729], [8.402, 5.485, 7.656], [4.59, 9.509, 15.438], [0.429, 5.288, 8.229], [6.849, 1.356, 16.011], [3.124, 0.401, 6.915], [3.268, 7.054, 7.653], [8.017, 9.959, 14.018], [2.471, 3.14, 11.284], [5.55, 7.392, 12.08], [9.973, 4.476, 5.937], [4.878, 6.103, 11.339], [8.171, 4.47, 11.07], [5.882, 6.712, 7.481], [8.965, 5.824, 11.241], [8.687, 10.436, 12.601], [7.289, 10.147, 10.245], [1.796, 0.036, 7.785], [5.55, 1.588, 6.364], [4.544, 6.226, 8.239], [1.121, 7.671, 10.618], [3.195, 3.532, 8.331], [9.278, 1.304, 10.332], [1.055, 5.276, 13.049], [0.985, 2.485, 11.001], [9.859, 4.15, 17.046], [1.057, 1.199, 8.679], [6.973, 10.341, 8.69], [4.412, 6.795, 5.354], [4.245, 4.676, 7.857], [9.366, 8.758, 5.503], [4.045, 2.17, 8.44], [3.159, 1.03, 14.58], [7.913, 9.271, 6.083], [8.308, 4.665, 6.259], [7.144, 5.593, 5.456], [2.264, 9.379, 8.83], [5.397, 4.723, 11.881], [2.872, 6.86, 6.075], [5.365, 10.351, 8.332], [5.139, 6.258, 9.722], [7.734, 9.245, 7.732], [2.884, 8.909, 11.568], [6.051, 6.814, 5.869], [3.618, 2.092, 11.54], [7.751, 3.126, 6.233], [6.829, 7.238, 13.116], [7.0, 0.651, 14.527], [9.013, 9.586, 15.215], [6.992, 8.772, 13.638], [1.903, 3.441, 7.319], [9.213, 6.609, 9.818], [0.908, 4.65, 6.796], [2.126, 4.201, 12.488], [2.245, 7.368, 11.788], [0.64, 10.018, 6.814], [0.274, 8.526, 6.322], [4.538, 0.976, 7.482], [0.391, 1.259, 10.192], [1.712, 7.989, 5.685], [5.282, 1.609, 16.246], [8.73, 4.062, 20.826], [2.127, 5.821, 22.824], [4.462, 2.222, 20.436], [10.1, 2.325, 22.618], [8.63, 9.308, 18.986], [2.128, 9.321, 22.827], [1.766, 0.65, 18.863], [4.62, 5.829, 20.456], [3.02, 2.361, 18.977], [9.912, 5.878, 20.508], [10.201, 8.024, 17.09], [3.594, 9.32, 24.225], [6.258, 0.577, 23.123], [7.373, 2.328, 22.825], [4.846, 5.826, 22.64], [6.258, 7.575, 23.123], [2.037, 4.223, 17.036], [4.889, 0.574, 24.597], [8.157, 6.824, 12.265], [7.704, 4.077, 24.641], [9.851, 2.326, 20.523], [5.975, 5.838, 18.902], [0.503, 2.36, 18.791], [7.371, 9.326, 22.828], [0.732, 0.635, 20.866], [3.594, 2.319, 24.225], [8.85, 2.325, 24.205], [10.143, 7.575, 24.572], [7.702, 0.578, 24.64], [10.099, 5.824, 22.618], [3.592, 5.82, 24.222], [4.845, 9.325, 22.642], [0.82, 6.035, 18.998], [9.476, 1.986, 17.153], [2.446, 7.569, 24.641], [5.981, 2.347, 19.135], [2.446, 4.07, 24.64], [4.889, 7.571, 24.598], [1.014, 0.57, 23.106], [10.222, 0.184, 17.596], [10.067, 9.272, 20.518], [1.014, 4.07, 23.103], [3.438, 0.319, 20.219], [2.445, 0.57, 24.646], [7.267, 4.142, 19.434], [8.85, 5.824, 24.205], [2.059, 4.138, 19.184], [0.534, 4.881, 14.515], [10.144, 4.072, 24.573], [8.752, 7.607, 20.754], [10.141, 0.575, 24.573], [4.889, 4.074, 24.599], [5.979, 7.526, 20.956], [4.846, 2.327, 22.642], [5.925, 0.569, 21.004], [6.012, 9.34, 19.058], [4.701, 9.306, 20.569], [3.529, 4.049, 20.719], [2.128, 2.319, 22.827], [7.374, 7.569, 19.246], [1.013, 7.571, 23.103], [8.849, 9.324, 24.205], [7.23, 0.572, 19.33], [7.372, 5.825, 22.826], [0.769, 4.071, 20.865], [8.46, 5.795, 19.027], [7.704, 7.575, 24.64], [6.258, 4.076, 23.124], [10.099, 9.325, 22.618], [0.715, 7.527, 21.051], [8.697, 0.603, 20.712], [2.603, 7.735, 17.579], [9.059, 9.096, 17.019], [8.437, 2.425, 18.906], [2.037, 7.413, 19.037], [3.254, 5.749, 18.962], [6.488, 6.254, 14.323], [7.587, 8.032, 17.192], [3.889, 0.45, 15.915], [7.832, 2.644, 15.944], [0.686, 3.975, 16.055], [3.286, 6.291, 11.31], [7.592, 0.532, 17.218], [1.696, 6.809, 13.189], [3.442, 7.743, 20.274], [4.697, 0.166, 12.632], [0.481, 2.311, 15.771], [6.289, 3.45, 9.907], [10.362, 5.458, 11.99], [6.029, 4.21, 20.99], [5.131, 7.174, 16.346], [1.226, 9.114, 19.239], [7.286, 3.866, 13.517], [2.786, 0.2, 17.236]]}, "structure_after_r2SCAN": {"cell_angstrom": [10.5, 10.5, 30.0], "elements": "O Si Si Si O O O Si O O O O O O O Si O O Si Si O O Si O O Si O O Si O Si O Si O Si O O O Si O O O O O Si Si O O O Si O O O O Si O O Si O O O O O Si O Si O Si Si Si O O O O Hf O O O Hf Hf O Hf O Hf Hf O O Hf O O O O Hf O O O O Hf Hf O O O Hf O O Hf O O O O Hf O Hf Hf O O Hf Hf Hf O O O O O O O O O Hf O O Hf Hf Hf Hf O O O O Hf O O O O V O V O O O V O V O O O O Ba O Ba O O Ba O Ba O", "tags": "0001010110010101001110110111000101111000000100001001010101111010110001011212121111122222121211121222222211212221121212112122121111212212112221111111111111111111111111", "positions_angstrom": [[7.743, 0.365, 5.688], [9.655, 6.299, 8.307], [7.18, 1.645, 6.563], [8.182, 0.774, 11.278], [1.966, 5.513, 5.89], [2.77, 3.885, 9.844], [10.245, 7.582, 7.522], [1.678, 9.032, 10.302], [0.504, 10.066, 10.614], [6.762, 8.245, 5.494], [7.498, 1.3, 8.141], [7.064, 1.772, 11.79], [8.402, 5.485, 7.656], [4.645, 9.524, 15.168], [0.429, 5.288, 8.229], [6.958, 1.347, 15.904], [3.124, 0.401, 6.915], [3.268, 7.054, 7.653], [8.259, 10.009, 13.98], [2.63, 3.054, 11.29], [6.06, 7.5, 11.861], [9.973, 4.476, 5.937], [5.101, 6.242, 11.41], [8.114, 4.505, 10.789], [5.882, 6.712, 7.481], [9.054, 5.724, 11.114], [8.861, 10.506, 12.541], [7.358, 10.217, 10.239], [1.796, 0.036, 7.785], [5.55, 1.588, 6.364], [4.544, 6.226, 8.239], [1.414, 7.443, 10.517], [3.195, 3.532, 8.331], [9.346, 1.467, 10.355], [1.011, 5.138, 12.862], [1.292, 2.105, 11.136], [9.918, 4.151, 16.881], [1.057, 1.199, 8.679], [6.973, 10.341, 8.69], [4.412, 6.795, 5.354], [4.245, 4.676, 7.857], [9.366, 8.758, 5.503], [4.045, 2.17, 8.44], [3.318, 1.138, 14.39], [7.913, 9.271, 6.083], [8.308, 4.665, 6.259], [7.144, 5.593, 5.456], [2.264, 9.379, 8.83], [5.592, 4.837, 11.895], [2.872, 6.86, 6.075], [5.365, 10.351, 8.332], [4.91, 6.339, 9.774], [7.734, 9.245, 7.732], [2.695, 9.03, 11.649], [6.051, 6.814, 5.869], [3.94, 2.2, 11.478], [7.751, 3.126, 6.233], [7.144, 7.222, 13.087], [7.122, 0.6, 14.446], [9.301, 9.801, 15.17], [7.379, 8.709, 13.656], [1.903, 3.441, 7.319], [9.268, 6.699, 9.808], [0.908, 4.65, 6.796], [2.236, 4.154, 12.438], [2.312, 7.405, 11.909], [0.64, 10.018, 6.814], [0.274, 8.526, 6.322], [4.538, 0.976, 7.482], [0.427, 1.148, 10.202], [1.712, 7.989, 5.685], [5.39, 1.541, 16.157], [8.845, 4.108, 20.649], [2.235, 5.868, 22.64], [4.567, 2.254, 20.238], [10.208, 2.373, 22.434], [8.757, 9.342, 18.837], [2.236, 9.368, 22.643], [1.863, 0.693, 18.669], [4.736, 5.868, 20.267], [3.134, 2.397, 18.762], [10.041, 5.924, 20.33], [10.372, 8.056, 16.962], [3.702, 9.367, 24.041], [6.366, 0.624, 22.939], [7.481, 2.375, 22.641], [4.953, 5.873, 22.456], [6.366, 7.622, 22.939], [2.096, 4.308, 16.8], [4.996, 0.621, 24.413], [8.503, 6.608, 12.403], [7.812, 4.124, 24.457], [9.972, 2.38, 20.354], [6.1, 5.898, 18.717], [0.621, 2.455, 18.618], [7.478, 9.374, 22.644], [0.856, 0.686, 20.674], [3.701, 2.367, 24.041], [8.958, 2.372, 24.021], [10.25, 7.622, 24.388], [7.81, 0.625, 24.456], [10.207, 5.871, 22.434], [3.7, 5.867, 24.038], [4.953, 9.373, 22.458], [0.945, 6.077, 18.803], [9.593, 1.986, 17.031], [2.553, 7.617, 24.457], [6.1, 2.386, 18.965], [2.554, 4.117, 24.456], [4.997, 7.619, 24.414], [1.122, 0.617, 22.922], [10.401, 0.244, 17.588], [10.219, 9.315, 20.34], [1.121, 4.117, 22.919], [3.561, 0.355, 20.011], [2.553, 0.617, 24.462], [7.394, 4.189, 19.27], [8.958, 5.871, 24.021], [2.174, 4.168, 18.989], [0.336, 4.708, 14.256], [10.252, 4.119, 24.39], [8.877, 7.653, 20.592], [10.249, 0.622, 24.389], [4.997, 4.121, 24.415], [6.102, 7.57, 20.776], [4.954, 2.374, 22.458], [6.031, 0.606, 20.823], [6.131, 9.37, 18.877], [4.81, 9.345, 20.388], [3.643, 4.083, 20.512], [2.236, 2.366, 22.643], [7.502, 7.606, 19.111], [1.121, 7.618, 22.919], [8.957, 9.372, 24.021], [7.347, 0.61, 19.198], [7.48, 5.873, 22.642], [0.893, 4.121, 20.68], [8.589, 5.846, 18.858], [7.811, 7.622, 24.456], [6.366, 4.123, 22.94], [10.206, 9.372, 22.434], [0.843, 7.564, 20.863], [8.818, 0.645, 20.554], [2.728, 7.778, 17.365], [9.222, 9.126, 16.93], [8.548, 2.456, 18.754], [2.171, 7.444, 18.828], [3.376, 5.785, 18.755], [6.577, 6.273, 14.24], [7.766, 8.079, 17.013], [3.973, 0.466, 15.722], [7.91, 2.654, 15.82], [0.729, 3.982, 15.875], [3.626, 6.57, 11.96], [7.746, 0.543, 17.091], [1.426, 6.731, 13.077], [3.576, 7.773, 20.073], [4.863, 0.091, 12.571], [0.59, 2.303, 15.65], [6.105, 3.334, 10.034], [10.483, 5.1, 11.62], [6.145, 4.271, 20.802], [5.26, 7.225, 16.282], [1.402, 9.144, 19.084], [7.57, 3.956, 13.482], [2.859, 0.218, 17.013]]}, "run_times": ["melt and quench of 2 cells with the learned potential PET-MAD, 64 runs (166 atoms): 2,913 to 5,235 s each on 4 vCPUs (AMD EPYC, Intel Xeon).", "r²SCAN relaxation, 128 runs (166 atoms): 122 to 1,188 s each on 16 vCPUs (AMD EPYC, Intel Xeon).", "HSE06 single point, 4 runs (166 atoms): 581 to 1,053 s each on 16 vCPUs (AMD EPYC)."]}